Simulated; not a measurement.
{"formula": "Sc4Co4Ge7", "space_group": "I4/mmm", "property": "orbital make-up of the electronic states", "method": {"name": "r²SCAN, with Löwdin's projections of the states", "program": "our DFT code", "known_error": "In our tests on 61 crystals, our DFT code and VASP agreed within 0.05 eV on a centre and 1 point on a share nine times in ten, but another choice of orbitals often changes a share by 10 to 60% of itself, and typically moves a centre by 0.1 eV, or by 0.3 for an early metal's d and 0.7 for a metal's p."}, "notes": ["Our DFT code projects the states on free atoms' orbitals, made orthogonal by Löwdin's method, and our own script averages over energy, so counts and shares are approximate.", "A shell's centre is the mean energy of the middle 80% of its filled states, over all its element's atoms, and its marks are the means around their 10% and 90% points. Its count includes its share of the bonds, so a formally empty shell has one too.", "Energies are from the Fermi level, and states are counted down to −12 eV, or −17 for Sc 3d, Ge 4s and Ge 4p. A shell may have gaps between its marks, so its centre is a mean and needn't be a level. Weight in a distant band can pull a mark far out, and the centre too.", "Densities of states are of both spins, and are converged to about 5%, except beside narrow peaks and in dips. Those at the Fermi level are averaged over about 0.1 eV, so beside a steep edge they take in its tail.", "The rest of the states lies in shells that aren't named, such as most elements' outer s, or in no orbital, as between the atoms. Most metals' empty p shells aren't projected on, so their neighbours' counts and shares take in part of that weight.", "The d shell of Sc is wide enough to take in part of the neighbours' states, so its weight in the filled states and at the Fermi level can be too high."], "caution": "The crystal's structure or ground state is in some doubt; see the notes after the results.", "values": {"filled_shells": {"Sc 3d": {"electrons_per_atom": 2.0, "centre_eV": -2.05, "lower_mark_eV": -6.7, "upper_mark_eV": -0.3}, "Co 3d": {"electrons_per_atom": 8.0, "centre_eV": -1.92, "lower_mark_eV": -3.8, "upper_mark_eV": -0.6}, "Ge 4s": {"electrons_per_atom": 1.4, "centre_eV": -8.98, "lower_mark_eV": -11.3, "upper_mark_eV": -4.7}, "Ge 4p": {"electrons_per_atom": 3.0, "centre_eV": -3.44, "lower_mark_eV": -7.4, "upper_mark_eV": -1.0}}, "states_at_the_fermi_level_per_eV_per_atom": 0.51, "mean_states_per_eV_per_atom_in_ranges_from_the_fermi_level": {"−1.5 to 0 eV": 0.86, "−0.3 to 0 eV": 0.58, "0 to 0.3 eV": 0.42, "0 to 1.5 eV": 0.48}, "shares_at_the_fermi_level_percent": {"Co 3d": 47, "Sc 3d": 28, "Ge 4p": 19, "Ge 4s": 2, "the rest": 4}, "states_at_the_fermi_level_per_eV_per_atom_of_its_element": {"Sc 3d": 0.53, "Co 3d": 0.89, "Ge 4s": 0.019, "Ge 4p": 0.21}}, "structure": {"cell": {"a": 13.186, "c": 5.206}, "sites": [["Sc", "8h", 0.3597, 0.3597, 0], ["Sc", "8i", 0.1961, 0, 0], ["Co", "16k", 0.1479, 0.6479, 0.25], ["Ge", "4e", 0, 0, 0.25], ["Ge", "8h", 0.2064, 0.2064, 0], ["Ge", "8i", 0.4065, 0, 0], ["Ge", "8j", 0.2096, 0.5, 0]], "relaxed_in": "r²SCAN", "starting_structure": "a calculated one from the Materials Project"}, "ground_state": {"method": "r²SCAN", "program": "our DFT code", "energy_above_hull_meV_per_atom": 0, "magnetic_order": "antiferromagnetic"}, "notes_on_the_results": {"notes": ["Within 1.5 eV of the Fermi level the density of states, per eV and atom and averaged over about 0.1 eV, is highest (1.36) at −0.90 eV. Within 1.5 eV of the Fermi level it is lowest (0.36) at +1.35 eV.", "The remaining notes are on the crystal's structure and ground state.", "DFT often gives a metal weak moments that the real one lacks, so this one's may not be real."]}, "run_times": {"this_property": ["Our DFT code, r²SCAN single point with density of states (30 atoms, 8×8×8 k-mesh, 14×14×14 k-mesh for the density of states, spin-polarised): 26 min on 16 vCPUs (AMD EPYC)."]}}